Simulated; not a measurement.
{"formula": "NiTi2S4", "space_group": "C2/m", "property": "shifts of the vibrations at Γ with pressure", "method": {"name": "harmonic modes at Γ, from force constants by displacements in r²SCAN, in cells with 2% less and more volume, with the shape and atoms relaxed, in the same magnetic order", "program": "The DFT code, with our own scripts for the modes and their slopes", "known_error": "In our only test on a metal, Sb, the slope was nearly twice the measured one, while in 14 insulators without moments, half of 62 measured slopes, all under 10 cm⁻¹ per GPa, were met within 0.4."}, "notes": ["A Grüneisen parameter is −d ln ν/d ln V, and a slope is that times the frequency over the bulk modulus, both at zero pressure and 0 K.", "In our tests, two codes' Grüneisen parameters differed by up to 0.15 for lines above 170 cm⁻¹, and mostly by up to 0.4 for those from 90 to 150, and none under 90 was compared. For a line near 90 cm⁻¹ that pressure softens fast, they were −5.9 and −4.4.", "In our tests on 20 non-magnetic metals in r²SCAN, 1.5 times the k-points along each axis changed the highest line's Grüneisen parameter by 3% or less in 18, and by 10 and 14% in the other two.", "The cell's angles change too, so the axes' changes needn't add up to the volume's.", "The k-points can move a metal's low modes far: in our tests a denser mesh raised one by half in one metal, and made a large imaginary one real in another.", "The remaining notes are on the crystal's structure and ground state.", "The crystal lies 8 meV per atom above another structure of this formula, one built by analogy with a form of NiZr₂S₄, in space group Cm.", "A real form can lie above another if it is made at high pressure or temperature. DFT can also misrank two forms, as r²SCAN puts rutile above anatase, and hcp Co above bcc.", "Without a U, r²SCAN can turn an insulating sulfide or selenide with moments into a metal, as r²SCAN did GaV₄S₈ in our tests, though most such metals had no gap in HSE06 either.", "r²SCAN can give a metal moments that are too large, or that the real one lacks, and can choose the wrong order."], "caution": "Some of these results are doubtful; see the notes after them.", "structure": {"cell": {"a": 12.758, "b": 3.412, "c": 5.901, "beta": 117.48}, "sites": [["Ni", "2a", 0, 0, 0], ["Ti", "4i", 0.2575, 0, 0.2642], ["S", "4i", 0.1201, 0, 0.447], ["S", "4i", 0.3757, 0, 0.0382]], "relaxed_in": "r²SCAN", "starting_structure": "a calculated one from the Materials Project"}, "values": {"highest_mode_slope_cm-1_per_GPa": 5.6, "highest_mode_gruneisen_parameter": 1.14, "least_gruneisen_parameter_of_modes_from_50_cm-1": 0.89, "modes": [{"frequency_cm-1": 119, "symmetry": "Au", "allowed_in": "infrared", "gruneisen_parameter": 2.5, "slope_cm-1_per_GPa": 3.8, "kinetic_energy_and_motion": "Ni 73%, Ti 22%; stretches Ni–S"}, {"frequency_cm-1": 130, "symmetry": "Bu", "allowed_in": "infrared", "gruneisen_parameter": 3.1, "slope_cm-1_per_GPa": 5.2, "kinetic_energy_and_motion": "Ni 76%, Ti 17%; stretches Ni–S"}, {"frequency_cm-1": 152, "symmetry": "Bg", "allowed_in": "Raman", "gruneisen_parameter": 1.8, "slope_cm-1_per_GPa": 3.5, "kinetic_energy_and_motion": "Ti 83%, S 17%"}, {"frequency_cm-1": 163, "symmetry": "Bu", "allowed_in": "infrared", "gruneisen_parameter": 2.2, "slope_cm-1_per_GPa": 4.5, "kinetic_energy_and_motion": "Ni 76%; stretches Ni–S"}, {"frequency_cm-1": 166, "symmetry": "Ag", "allowed_in": "Raman", "gruneisen_parameter": 1.3, "slope_cm-1_per_GPa": 2.7, "kinetic_energy_and_motion": "Ti 65%, S 35%"}, {"frequency_cm-1": 198, "symmetry": "Ag", "allowed_in": "Raman", "gruneisen_parameter": 1.45, "slope_cm-1_per_GPa": 3.6, "kinetic_energy_and_motion": "Ti 68%, S 32%"}, {"frequency_cm-1": 236, "symmetry": "Bg", "allowed_in": "Raman", "gruneisen_parameter": 1.58, "slope_cm-1_per_GPa": 4.7, "kinetic_energy_and_motion": "S 94%; stretches Ti–S and Ni–S"}, {"frequency_cm-1": 258, "symmetry": "Au", "allowed_in": "infrared", "gruneisen_parameter": 2.08, "slope_cm-1_per_GPa": 6.8, "kinetic_energy_and_motion": "S 78%, Ti 17%; stretches Ti–S and Ni–S"}, {"frequency_cm-1": 258, "symmetry": "Ag", "allowed_in": "Raman", "gruneisen_parameter": 1.02, "slope_cm-1_per_GPa": 3.3, "kinetic_energy_and_motion": "S 94%"}, {"frequency_cm-1": 259, "symmetry": "Bu", "allowed_in": "infrared", "gruneisen_parameter": 1.51, "slope_cm-1_per_GPa": 5.0, "kinetic_energy_and_motion": "S 70%, Ti 27%; stretches Ti–S"}, {"frequency_cm-1": 269, "symmetry": "Bg", "allowed_in": "Raman", "gruneisen_parameter": 0.89, "slope_cm-1_per_GPa": 3.0, "kinetic_energy_and_motion": "S 88%; stretches Ti–S"}, {"frequency_cm-1": 282, "symmetry": "Au", "allowed_in": "infrared", "gruneisen_parameter": 1.18, "slope_cm-1_per_GPa": 4.2, "kinetic_energy_and_motion": "S 72%, Ti 28%; stretches Ti–S"}, {"frequency_cm-1": 297, "symmetry": "Bu", "allowed_in": "infrared", "gruneisen_parameter": 1.82, "slope_cm-1_per_GPa": 6.8, "kinetic_energy_and_motion": "S 79%, Ti 19%; stretches Ti–S and Ni–S"}, {"frequency_cm-1": 306, "symmetry": "Ag", "allowed_in": "Raman", "gruneisen_parameter": 1.25, "slope_cm-1_per_GPa": 4.9, "kinetic_energy_and_motion": "S 75%, Ti 25%; stretches Ti–S"}, {"frequency_cm-1": 336, "symmetry": "Bu", "allowed_in": "infrared", "gruneisen_parameter": 0.94, "slope_cm-1_per_GPa": 4.0, "kinetic_energy_and_motion": "S 79%, Ti 20%; stretches Ti–S"}, {"frequency_cm-1": 340, "symmetry": "Ag", "allowed_in": "Raman", "gruneisen_parameter": 1.46, "slope_cm-1_per_GPa": 6.3, "kinetic_energy_and_motion": "S 70%, Ti 30%; stretches Ti–S"}, {"frequency_cm-1": 375, "symmetry": "Ag", "allowed_in": "Raman", "gruneisen_parameter": 1.23, "slope_cm-1_per_GPa": 5.8, "kinetic_energy_and_motion": "S 94%"}, {"frequency_cm-1": 389, "symmetry": "Bu", "allowed_in": "infrared", "gruneisen_parameter": 1.14, "slope_cm-1_per_GPa": 5.6, "kinetic_energy_and_motion": "S 62%, Ti 37%; stretches Ti–S"}], "bulk_modulus_GPa": 79, "percent_change_of_axes_for_1_percent_of_volume": {"a": 0.38, "b": 0.31, "c": 0.35}}, "ground_state": {"method": "r²SCAN", "program": "dft", "energy_above_hull_meV_per_atom": 8, "magnetic_order": "ferrimagnetic"}, "notes_on_the_results": {"notes": ["If it's really a metal, free electrons largely hide the infrared lines.", "A separate calculation of its harmonic spectrum, by frozen waves, found no imaginary mode at its own wavevectors."]}, "run_times": {"this_property": ["r²SCAN relaxation in a fixed cell, 7 runs (7 atoms, 972 k-points, spin-polarised): from 20 s (2 steps) to 39 s (4 steps) on 16 vCPUs (AMD EPYC), summing to 3.5 min.", "r²SCAN finite-difference Γ-point phonons with their ground state, 3 runs (7 atoms, 972 k-points, spin-polarised): 9.2 to 11 min each on 16 vCPUs, summing to 31 min.", "Together these used 9.3 vCPU-hours."]}}